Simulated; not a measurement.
{"formula": "AuF4", "space_group": "Fdd2", "property": "band gap and magnetic moments under pressure", "method": {"name": "r²SCAN, from cells of slightly less and more volume with the shape and atoms relaxed, at 0 K", "program": "dft", "known_error": "In our tests of r²SCAN on nine mostly stiff crystals without moments, the gap's dE/d ln V was on average 1.0 eV from the measured one and its dE/dP 7 meV per GPa, though a soft crystal's error per GPa can be many times that, and those tests say nothing of a magnet's slopes."}, "notes": ["The slopes leave out spin–orbit coupling, which can change them.", "The remaining notes are on the crystal's structure and ground state.", "r²SCAN can choose the wrong magnetic order, or give one to a crystal that really has none."], "caution": "Some of these results are doubtful; see the notes after them.", "structure": {"cell": {"a": 9.63, "b": 10.308, "c": 5.6}, "sites": [["Au", "8a", 0, 0, 0], ["F", "16b", 0.115, 0.0765, 0.2564], ["F", "16b", 0.116, 0.0756, 0.7658]], "relaxed_in": "r²SCAN", "starting_structure": "a calculated one from the Alexandria database"}, "values": {"gap_slope_with_pressure_meV_per_GPa": 9.5, "gap_slope_with_log_volume_eV": -0.26, "least_direct_gap_slope_with_log_volume_eV": -0.14, "log_moment_slope_with_log_volume": -0.08, "hydrostatic_bulk_modulus_GPa": 27.4}, "ground_state": {"method": "r²SCAN", "program": "dft", "energy_above_hull_meV_per_atom": 39, "band_gap_eV": 0.64, "band_gap_with_spin_orbit_eV": 0.58, "magnetic_order": "antiferromagnetic"}, "notes_on_the_results": {"notes": ["With 2% less and more volume (steps of 0.02 in ln V), and the shape and atoms relaxed, in the same magnetic order, the pressure changes by +0.60 and −0.50 GPa, which is a bulk modulus of 27.4 GPa. Each 1% of volume changes a by 0.32%, b by 0.07% and c by 0.61%.", "The r²SCAN gap changes by +4 meV when squeezed and by −6 meV when stretched, so dE/d ln V is −0.26 eV and dE/dP is 9.5 meV per GPa.", "The least direct gap changes by +2 meV when squeezed and by −4 meV when stretched, so its dE/d ln V is −0.14 eV and its dE/dP is 5.2 meV per GPa.", "The integral of the spin density's size, which is 0.18 μB per atom, changes by +0.16% when squeezed and by −0.17% when stretched, so d ln m/d ln V is −0.08.", "A slope of under 1 eV in the volume is within the method's error, so even its sign is unsure.", "The remaining notes are on the crystal's structure and ground state.", "In its magnetic order, a distortion strains the crystal by up to 0.2% and shifts atoms by up to 0.01 Å, which is averaged out in the structure that is given.", "Without a U, the gap in r²SCAN of a compound with moments on an open d shell can be several times too narrow."]}, "run_times": {"this_property": ["r²SCAN relaxation in a fixed cell, 11 runs (20 atoms, 168 k-points, spin-polarised): from 42 s (1 step) to 2.8 min (6 steps) on 16 vCPUs (AMD EPYC), summing to 17 min.", "r²SCAN single point with band energies, 3 runs (20 atoms, 168 k-points, spin-polarised): from 48 s (bands at 70 k-points) to 72 s (bands at 96 k-points) on 16 vCPUs (AMD EPYC), summing to 2.9 min.", "Together these used 5.2 vCPU-hours."]}}